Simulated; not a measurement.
{"formula": "Sr2Fe2OSe2F2", "space_group": "I4/mmm", "property": "electric field gradients and quadrupole couplings", "method": {"name": "r²SCAN", "program": "dft", "known_error": "In our tests on 74 crystals, none a known magnet or with a U, 83 quadrupole couplings lay typically 10% from the measured ones, but small ones can be far off, and in four salts with nearly degenerate d orbitals Fe's Mössbauer splittings were mostly 1.6 to 3 times too large."}, "notes": ["The gradients are for atoms at rest. Vzz is the tensor's principal value of largest size. A coupling is the size of eQVzz/h, for the isotope's tabulated quadrupole moment Q (Stone, IAEA, INDC(NDS)-0833, 2021).", "The remaining notes are on the crystal's structure and ground state.", "r²SCAN can choose the wrong magnetic order, or give one to a crystal that really has none.", "r²SCAN puts the magnetic metals Cr, Fe and Co too low in energy beside many of their compounds, so this crystal's energy above the hull may be too high."], "caution": "The crystal's structure or ground state is in some doubt; see the notes after the results.", "values": {"sites": {"Sr": {"Vzz_1e21_V_per_m2": 1.65, "asymmetry": 0.0, "isotope": "87Sr", "quadrupole_coupling_size_MHz": 12.2, "highest_NQR_line_MHz": 2.03}, "Fe": {"Vzz_1e21_V_per_m2": 8.98, "asymmetry": 0.22}, "O": {"Vzz_1e21_V_per_m2": -4.93, "asymmetry": 0.09, "Vzz_axis": "along c", "isotope": "17O", "quadrupole_coupling_size_MHz": 3.05, "highest_NQR_line_MHz": 0.913}, "Se": {"Vzz_1e21_V_per_m2": -3.27, "asymmetry": 0.0}, "F": {"Vzz_1e21_V_per_m2": 0.75, "asymmetry": 0.0}}}, "structure": {"cell": {"a": 4.069, "c": 18.755}, "sites": [["Sr", "4e", 0, 0, 0.1746], ["Fe", "4c", 0, 0.5, 0], ["O", "2a", 0, 0, 0], ["Se", "4e", 0, 0, 0.4042], ["F", "4d", 0, 0.5, 0.25]], "relaxed_in": "r²SCAN", "starting_structure": "a calculated one from the Materials Project"}, "ground_state": {"method": "r²SCAN", "program": "dft", "energy_above_hull_meV_per_atom": 26, "magnetic_order": "antiferromagnetic"}, "notes_on_the_results": {"notes": ["By Löwdin's projections, O's p orbital along the axis of Vzz holds 1.79 electrons, and the two across it 1.69 each on average. These counts move charge from anions to cations, so they compare only between sites with like neighbours, and to about 0.03 electron. In our tests an imbalance of under 0.2 electron followed the gradient poorly.", "The gradients are those of the magnetic state, whose order, uneven filling of the orbitals or slight distortion can give a site a gradient or an asymmetry that the structure's symmetry forbids. Where it makes a site's atoms differ, the largest is given. Vzz runs from −3.27 to −1.06 at Se. An NQR line leaves out the hyperfine field of that order, which would split it.", "The remaining notes are on the crystal's structure and ground state.", "Without a U, the gap in r²SCAN of a compound with moments on an open d shell can be several times too narrow."]}, "run_times": {"this_property": ["r²SCAN single point with electric field gradients (36 atoms, 98 k-points, spin-polarised): 52 s on 16 vCPUs (AMD EPYC).", "r²SCAN single point (36 atoms, 98 k-points, spin-polarised): 77 s on 16 vCPUs (AMD EPYC).", "Together these used 34 vCPU-minutes."]}}